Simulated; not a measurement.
{"formula": "Ag2InF5", "space_group": "Cmcm", "property": "Seebeck coefficient against doping and temperature", "of": {"carriers": "holes"}, "method": {"name": "Boltzmann equation at a constant relaxation time, on r²SCAN's bands with spin–orbit coupling", "program": "The DFT code and BoltzTraP2 26.3.1", "known_error": "In our only tests with gaps over 1 eV in r²SCAN, on three oxides and TiCoSb, whose gaps reach 2.2 eV, it fell short of all 14 measured coefficients, typically by a third. Our checks add no k-points between the lines that a note describes, so a value can occasionally be off by several times what they show, above all where many bands cross near an edge, as in a supercell."}, "notes": ["Each mass is that of one parabolic band with as many holes and the same conductivity or Seebeck coefficient.", "While one sign of carrier conducts, the coefficient depends on how the relaxation time changes with energy, and not on its length. The second set of values has scattering in proportion to the density of states, which in doped crystals missed measurements by more, nearly always falling short, and sometimes had the wrong sign.", "Doping only moves the Fermi level in the static crystal's bands, which is crude at 10²¹ per cm³. Phonon drag and polarons are left out, and whether the crystal can be so doped or so heated isn't calculated.", "The remaining notes are on the crystal's structure and ground state.", "r²SCAN puts Cu's and Ag's filled d levels too high, so such a compound's gap is typically 1 to 2 eV too narrow, and can close."], "caution": "Some of these results are doubtful; see the notes after them.", "structure": {"cell": {"a": 4.228, "b": 12.565, "c": 10.418}, "sites": [["Ag", "8f", 0, 0.1264, 0.1054], ["In", "4c", 0, 0.827, 0.25], ["F", "4c", 0, 0.3081, 0.25], ["F", "8f", 0, 0.058, 0.6122], ["F", "8f", 0, 0.2901, 0.6091]], "relaxed_in": "r²SCAN", "starting_structure": "a calculated one from the Alexandria database"}, "values": {"net_doping_per_cm3": [1e+18, 1e+19, 1e+20, 1e+21], "seebeck_coefficient_microvolt_per_K": {"300 K": [738, 540, 341, 142], "600 K": [783, 585, 386, 185], "900 K": [799, 620, 422, 223]}, "seebeck_coefficient_with_scattering_by_density_of_states_microvolt_per_K": {"300 K": [724, 526, 327, 125], "600 K": [766, 567, 369, 167], "900 K": [216, 592, 401, 202]}, "seebeck_coefficient_by_axis_microvolt_per_K": {"a": {"300 K": [735, 537, 338, 137], "600 K": [824, 625, 428, 238], "900 K": [867, 714, 517, 327]}, "b": {"300 K": [772, 574, 376, 186], "600 K": [861, 662, 464, 269], "900 K": [651, 704, 508, 311]}, "c": {"300 K": [738, 540, 341, 142], "600 K": [776, 578, 379, 176], "900 K": [791, 600, 401, 199]}}, "conductivity_over_relaxation_time_1e18_per_ohm_m_s": {"300 K": [0.0056, 0.056, 0.56, 5.2], "600 K": [0.0038, 0.038, 0.37, 3.4], "900 K": [0.0026, 0.026, 0.25, 2.3]}, "conductivity_over_relaxation_time_by_axis_1e18_per_ohm_m_s": {"a": {"300 K": [0.0017, 0.017, 0.17, 1.6], "600 K": [0.0013, 0.013, 0.12, 1.2], "900 K": [0.0012, 0.012, 0.12, 1.2]}, "b": {"300 K": [0.00019, 0.0019, 0.019, 0.19], "600 K": [0.0002, 0.002, 0.02, 0.2], "900 K": [0.00023, 0.002, 0.02, 0.2]}, "c": {"300 K": [0.015, 0.15, 1.5, 14], "600 K": [0.0099, 0.099, 0.98, 8.8], "900 K": [0.0064, 0.063, 0.63, 5.7]}}, "undoped_seebeck_coefficient_microvolt_per_K": {"900 K": -784}, "undoped_seebeck_coefficient_with_scattering_by_density_of_states_microvolt_per_K": {"900 K": -831}, "undoped_seebeck_coefficient_by_axis_microvolt_per_K": {"a": {"900 K": -836}, "b": {"900 K": -874}, "c": {"900 K": -625}}, "undoped_conductivity_over_relaxation_time_1e18_per_ohm_m_s": {"900 K": 0.0012}, "undoped_conductivity_over_relaxation_time_by_axis_1e18_per_ohm_m_s": {"a": {"900 K": 0.0012}, "b": {"900 K": 0.0013}, "c": {"900 K": 0.0011}}, "undoped_carriers_of_each_sign_per_cm3": {"900 K": 2.2e+16}, "fermi_level_below_the_valence_band_top_eV": {"300 K": [-0.17, -0.11, -0.05, 0.02], "600 K": [-0.39, -0.27, -0.15, -0.02], "900 K": [-0.63, -0.45, -0.27, -0.09]}, "conductivity_mass_in_electron_masses": {"300 K": [5.0, 5.0, 5.0, 5.5], "600 K": [7.5, 7.5, 7.5, 8.3], "900 K": [11, 11, 11, 12]}, "seebeck_mass_in_electron_masses": {"300 K": [6.7, 6.6, 6.6, 5.6], "600 K": [4.7, 4.7, 4.7, 4.2], "900 K": [4.1, 4.1, 4.1, 3.9]}, "highest_power_factor_over_relaxation_time_1e10_W_per_m_K2_s": {"300 K": 11, "600 K": 12, "900 K": 12}, "doping_at_that_power_factor_per_cm3": {"300 K": 6e+20, "600 K": 9e+20, "900 K": 1e+21}, "seebeck_coefficient_at_that_power_factor_microvolt_per_K": {"300 K": 185, "600 K": 196, "900 K": 223}, "gap_of_these_bands_eV": 1.53}, "ground_state": {"method": "r²SCAN", "program": "dft", "energy_above_hull_meV_per_atom": 59, "magnetic_order": "none"}, "notes_on_the_results": {"notes": ["The undoped crystal's own electrons and holes change the coefficient by 10 μV/K or more up to 10¹⁸ per cm³ at 900 K, and the second set's often at heavier doping and lower temperature too. Those values hang on the gap, and on giving electrons and holes the same relaxation time. r²SCAN usually makes a gap too narrow. HSE06 gives these bands a gap of 2.95 eV.", "The holes are so heavy that they may hop rather than move in bands, which the calculation assumes.", "The bands have a gap of 1.53 eV, against a gap of 1.57 eV without spin–orbit coupling.", "Within 0.3 eV of their top, the valence bands have maxima at the zone-boundary point k = (0.5, 0.5, 0) (one valley), at the zone-boundary point k = (0, 0, 0.5) (one valley, 0.15 eV lower), at Γ (one valley, 0.22 eV lower), at the zone-boundary point k = (0, 0, 0.5) (one valley, 0.23 eV lower) and further off at other points. Here k is in the reciprocal axes of the conventional cell. Valleys with a barrier of under 15 meV between them count as one. Where two bands cross, the interpolation can make the crossing look like a valley.", "The sums count the calculated bands' states within 1.2 eV of the band edges, with BoltzTraP2's limit on the Fermi function's argument (fd._FD_XMAX) set to 60. For the second set, our script finds the mean squared velocity at each energy in bins of 0.005 meV, on up to eight randomly shifted k-meshes.", "BoltzTraP2 interpolated the bands from 484 k-points that symmetry leaves distinct, and misses further points near the edges by about 1 meV. The crystal's lattice planes lie up to 10.4 Å apart, so each k-point near a band edge was put on a line of 12 across the zone, at right angles to those planes. As a check, the sums were repeated with lines of half as many, and with a Fourier series that is smoother from one line to the next, each time with other random shifts. That changes the given tables of Seebeck coefficients and conductivities by 4% or less, with a coefficient's size taken as at least 86 μV/K and at most 500.", "The undoped values hang on the gap, and the coefficient above all on the assumption that electrons and holes have the same relaxation time. At 900 K they hold only for a perfect crystal, since a real one's defects can outnumber so few carriers. At 300 and 600 K so few carriers cross the gap that they aren't given.", "The values without an axis are for grains of all orientations side by side. It can conduct under 5% as well along b as it does at best, so the coefficient there is of little use.", "The highest power factor is sought among the dopings of 10¹⁷ to 10²¹ per cm³ that give the coefficient the carriers' own sign, and leave the Fermi level within 0.5 eV of the gap. At 900 K it is still rising at one of those limits.", "The remaining notes are on the crystal's structure and ground state.", "The crystal lies 59 meV per atom above another structure of this formula, one from Alexandria in space group Pnma."]}, "run_times": {"this_property": ["r²SCAN+SOC single point with band energies, 3 runs (16 atoms, 48 k-points): from 19 s (bands at 40 k-points) to 46 s (bands at 158 k-points) on 16 vCPUs (AMD EPYC), summing to 85 s.", "r²SCAN+SOC single point with band energies, 2 runs (16 atoms, 48 k-points): 43 s (bands at 152 k-points) and 63 s (bands at 151 k-points) on 16 vCPUs (Intel Xeon).", "BoltzTraP2, band interpolation and Boltzmann transport, 3 runs (16 atoms, 18 bands): from 17 s (276 irreducible k-points) to 21 s (484 irreducible k-points) on 4 vCPUs (AMD EPYC), summing to 58 s.", "BoltzTraP2, band interpolation and search for valleys (16 atoms, 18 bands, 187 irreducible k-points): 4 s on 4 vCPUs (Intel Xeon).", "Together these used 55 vCPU-minutes."]}}